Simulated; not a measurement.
{"formula": "Cr", "space_group": "Im-3m", "property": "sound speeds, the Debye temperature, and rough estimates of the thermal conductivity", "method": {"name": "Christoffel's equation for sound, starting from the crystal as relaxed in revPBE", "program": "dft", "run_in": "revPBE", "by_quantity": ["Debye temperature, longitudinal speed of sound, transverse speed of sound: revPBE, from the elastic constants"], "in_general": "The elastic constants, from strained cells in the ground state's own method, give the speeds and the Debye temperature. Cahill's model gives the conductivity of a glass, and Slack's formula a rough one for the crystal, with no scattering calculated and the anharmonicity guessed from Poisson's ratio. In our test on 51 measured crystals, with r²SCAN's elastic constants, Slack's was typically off by a factor of 2.6, either way. The ground state's own program gives the stresses. Our own scripts fit the elastic constants to them, and apply the published formulas."}, "values": {"longitudinal_sound_speed_of_a_polycrystal_in_km/s": 6.63, "shear_sound_speed_of_a_polycrystal_in_km/s": 4.14, "Debye_mean_of_the_sound_speeds_in_km/s": 4.51, "highest_sound_speed_in_any_direction_in_km/s": 7.36, "lowest_sound_speed_in_any_direction_in_km/s": 3.64, "acoustic_impedance_of_a_polycrystal_in_MRayl": 47.3, "Debye_temperature_from_the_elastic_constants_in_K": 585, "least_lattice_thermal_conductivity_at_300_K_by_Cahill's_model_in_W/(m_K)": 1.28, "lattice_thermal_conductivity_at_300_K_by_Slack's_formula_in_W/(m_K)": null}, "structure": {"cell": {"a": 2.894}, "sites": [["Cr", "2a", 0, 0, 0]], "relaxed_in": "revPBE", "starting_structure": "a measured one from the Crystallography Open Database"}, "notes_on_the_results": {"notes": ["Sound, from the elastic constants by the DFT code's revPBE: in a polycrystal 6.63 km/s lengthwise and 4.14 in shear, from a bulk modulus of 151 GPa, a shear modulus of 122 GPa and a density of 7.13 g/cm³. Its acoustic impedance is 47.3 MRayl.", "The three waves' speeds in km/s are 7.36, 3.64 and 3.64 along a. Over all directions they range from 3.64 to 7.36.", "Debye temperature: 585 K, from a mean speed of 4.51 km/s, which is over the single crystal's directions and weights the slowest waves most.", "Cahill's model gives 1.28 W/(m K) at 300 K for the conductivity that its lattice would have as a glass, which is roughly the least that it could have.", "In revPBE it is a metal, whose electrons carry and scatter heat, so Slack's estimate is left out."]}, "run_times": {"this_calculation": ["revPBE relaxation in a fixed cell for the elastic constants, 2 runs (2 atoms, 28×28×28 k-mesh, spin-polarised, 1 step): 9 s each on 16 vCPUs (AMD EPYC).", "revPBE relaxation in a fixed cell for the elastic constants (2 atoms, 28×28×28 k-mesh, spin-polarised, 1 step): 6 s on 4 vCPUs (AMD EPYC).", "Together these used 5.2 vCPU-minutes."]}}